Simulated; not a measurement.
{"formula": "ScHf2Zr7", "space_group": "Immm", "property": "plasma frequency and Fermi velocity", "method": {"name": "r²SCAN", "program": "The DFT code and BoltzTraP2 26.3.1", "known_error": "In our tests on 28 metals, its plasma frequencies missed the measured ones by 13% in the median and were mostly too high, most of all in the magnets Fe and FeSn, at 1.7 and 2.6 times the measured."}, "notes": ["BoltzTraP2 interpolated the bands from 1173 irreducible k-points. The sums over the Fermi surface are at 300 K, without spin–orbit coupling. The plasma frequency is Drude's, unscreened. All electrons are taken to have one mean free path λ, which isn't calculated. Correlations that make electrons heavier are left out."], "values": {"plasma_frequency_eV": 2.98, "rms_fermi_velocity_1e5_m_per_s": 2.92, "resistivity_times_mean_free_path_1e-16_ohm_m2": 17.8, "lowest_plasma_frequency_eV": 2.54, "highest_plasma_frequency_eV": 3.22, "resistivity_times_mean_free_path_along_best_axis_1e-16_ohm_m2": 14.5, "resistivity_times_mean_free_path_along_worst_axis_1e-16_ohm_m2": 25.8}, "structure": {"cell": {"a": 4.942, "b": 6.292, "c": 14.886}, "sites": [["Sc", "2a", 0, 0, 0], ["Hf", "4j", 0.5, 0, 0.2958], ["Zr", "2d", 0.5, 0, 0.5], ["Zr", "4i", 0, 0, 0.2031], ["Zr", "8l", 0, 0.2468, 0.3955]], "relaxed_in": "r²SCAN", "starting_structure": "a calculated one from the Alexandria database"}, "ground_state": {"method": "r²SCAN", "program": "dft", "energy_above_hull_meV_per_atom": 80, "magnetic_order": "none"}, "notes_on_the_results": {"notes": ["The plasma frequency is 3.22 eV along a, 3.14 along b and 2.54 along c, with a root mean square of 2.98. On their own k-mesh, these sums have 0.93 states per eV and atom at the Fermi level.", "The resistivity times λ is 14.5 × 10⁻¹⁶ Ω m² along a, 16.3 along b and 25.8 along c, with a harmonic mean of 17.8."]}, "run_times": {"this_property": ["r²SCAN single point with band energies, 7 runs (10 atoms, 200 k-points): from 9 s (bands at 65 k-points) to 37 s (bands at 1,173 k-points) on 16 vCPUs, summing to 2.5 min.", "BoltzTraP2, band interpolation and Boltzmann transport, 4 runs (10 atoms): from 4 s (10 bands, 65 irreducible k-points) to 7 s (11 bands, 1,173 irreducible k-points) on 4 vCPUs (Intel Xeon), summing to 19 s.", "Together these used 41 vCPU-minutes."]}}